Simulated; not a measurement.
{"series": "The ions of SiMeₙ(OH)2, in the gas", "what_changes": "the number of Me ligands, n", "about": "These values are gathered from the members' own records, and the series may have further members that aren't given here. A pair of members is compared in the methods that have both. The methods disagree on it if two put it in opposite orders, each by more than any stated margin, and it's otherwise too close to tell if one is within that margin. Signs are counted likewise. A percentage is null where the mean size is within the margin. Agreement between methods doesn't show that they're right.", "quantities": [{"quantity": "the vertical ionisation energy, in eV", "methods_and_checks": ["Single points in PySCF, in a triple-zeta basis with diffuse functions (quadruple zeta for CCSD(T)), on ωB97X-D3(BJ) structures, with a shared spin–orbit shift and, unless the value is vertical, zero-point energy. A member may never have been made. The check that follows covers only the members that are marked as within it. On 58 measured vertical ionisation energies of main-group molecules (all closed-shell, and mostly halides, hydrides and organics), ωB97M-V is off by a mean of 0.14 eV (1.3%), which passes the limit of 3% that was set beforehand, as do its trends."], "members": [{"member": "Si(OH)2", "ωB97M-V": 9.74, "PBE0-D3(BJ)": 9.58, "r²SCAN-D4": 9.42, "B2GP-PLYP-D3(BJ)": 9.63, "CCSD(T)": 9.77}, {"member": "SiMe(OH)2", "ωB97M-V": 7.54, "PBE0-D3(BJ)": 7.73, "r²SCAN-D4": 7.7, "B2GP-PLYP-D3(BJ)": 7.66, "CCSD(T)": 7.68}, {"member": "SiMe2(OH)2", "ωB97M-V": 10.54, "PBE0-D3(BJ)": 10.26, "r²SCAN-D4": 9.99, "B2GP-PLYP-D3(BJ)": 10.59, "CCSD(T)": 10.78}], "agreement": {"margin": 0.05, "all methods": {"on_each_member's_sign": {"agree": 3, "disagree": 0}, "on_each_pair's_order": {"agree": 3, "disagree": 0}}, "PBE0-D3(BJ) against ωB97M-V": {"on_each_member's_sign": {"agree": 3, "disagree": 0}, "on_each_pair's_order": {"agree": 3, "disagree": 0}, "mean_difference": -0.0833, "mean_absolute_difference_as_percent_of_the_mean_size": 2.3, "mean_absolute_difference_in_changes_between_members_as_percent_of_their_mean_size": 15.7}, "r²SCAN-D4 against ωB97M-V": {"on_each_member's_sign": {"agree": 3, "disagree": 0}, "on_each_pair's_order": {"agree": 3, "disagree": 0}, "mean_difference": -0.237, "mean_absolute_difference_as_percent_of_the_mean_size": 3.7, "mean_absolute_difference_in_changes_between_members_as_percent_of_their_mean_size": 23.7}, "B2GP-PLYP-D3(BJ) against ωB97M-V": {"on_each_member's_sign": {"agree": 3, "disagree": 0}, "on_each_pair's_order": {"agree": 3, "disagree": 0}, "mean_difference": 0.02, "mean_absolute_difference_as_percent_of_the_mean_size": 1.0, "mean_absolute_difference_in_changes_between_members_as_percent_of_their_mean_size": 7.7}, "CCSD(T) against ωB97M-V": {"on_each_member's_sign": {"agree": 3, "disagree": 0}, "on_each_pair's_order": {"agree": 3, "disagree": 0}, "mean_difference": 0.137, "mean_absolute_difference_as_percent_of_the_mean_size": 1.5, "mean_absolute_difference_in_changes_between_members_as_percent_of_their_mean_size": 7.0}}}, {"quantity": "the adiabatic ionisation energy, in eV", "methods_and_checks": ["Single points in PySCF, in a triple-zeta basis with diffuse functions (quadruple zeta for CCSD(T)), on ωB97X-D3(BJ) structures, with a shared spin–orbit shift and, unless the value is vertical, zero-point energy. A member may never have been made. Each ion has the lowest form that any start reached. Other isomers weren't searched for, and may lie lower. The check that follows covers only the members that are marked as within it. On 34 measured adiabatic ionisation energies of main-group molecules (mostly small hydrides, halides and alkyls, and none of Ga, In, Sn or Zn), ωB97M-V is off by a mean of 0.16 eV (1.6%), which passes the limit of 3% that was set beforehand, as do its trends."], "members": [{"member": "Si(OH)2", "ωB97M-V": 9.12, "PBE0-D3(BJ)": 8.94, "r²SCAN-D4": 8.79, "B2GP-PLYP-D3(BJ)": 8.99, "CCSD(T)": 9.14}, {"member": "SiMe(OH)2", "ωB97M-V": 6.18, "PBE0-D3(BJ)": 6.39, "r²SCAN-D4": 6.44, "B2GP-PLYP-D3(BJ)": 6.28, "CCSD(T)": 6.33}, {"member": "SiMe2(OH)2", "ωB97M-V": 9.56, "PBE0-D3(BJ)": 9.4, "r²SCAN-D4": 9.26, "B2GP-PLYP-D3(BJ)": 9.52, "CCSD(T)": 9.65}], "agreement": {"margin": 0.05, "all methods": {"on_each_member's_sign": {"agree": 3, "disagree": 0}, "on_each_pair's_order": {"agree": 3, "disagree": 0}}, "PBE0-D3(BJ) against ωB97M-V": {"on_each_member's_sign": {"agree": 3, "disagree": 0}, "on_each_pair's_order": {"agree": 3, "disagree": 0}, "mean_difference": -0.0433, "mean_absolute_difference_as_percent_of_the_mean_size": 2.2, "mean_absolute_difference_in_changes_between_members_as_percent_of_their_mean_size": 11.5}, "r²SCAN-D4 against ωB97M-V": {"on_each_member's_sign": {"agree": 3, "disagree": 0}, "on_each_pair's_order": {"agree": 3, "disagree": 0}, "mean_difference": -0.123, "mean_absolute_difference_as_percent_of_the_mean_size": 3.6, "mean_absolute_difference_in_changes_between_members_as_percent_of_their_mean_size": 17.5}, "B2GP-PLYP-D3(BJ) against ωB97M-V": {"on_each_member's_sign": {"agree": 3, "disagree": 0}, "on_each_pair's_order": {"agree": 3, "disagree": 0}, "mean_difference": -0.0233, "mean_absolute_difference_as_percent_of_the_mean_size": 1.1, "mean_absolute_difference_in_changes_between_members_as_percent_of_their_mean_size": 6.8}, "CCSD(T) against ωB97M-V": {"on_each_member's_sign": {"agree": 3, "disagree": 0}, "on_each_pair's_order": {"agree": 3, "disagree": 0}, "mean_difference": 0.0867, "mean_absolute_difference_as_percent_of_the_mean_size": 1.0, "mean_absolute_difference_in_changes_between_members_as_percent_of_their_mean_size": 3.8}}}, {"quantity": "the peak of the total cross section for ionisation by electrons, in Å²", "methods_and_checks": ["The binary-encounter-Bethe (BEB) model, on PySCF's Hartree–Fock orbitals with its threshold moved to DFT's ionisation energy, or on G₀W₀'s levels from ωB97X-D3(BJ). Both have core potentials beyond Ne. On 13 measured peak cross sections of main-group molecules (etchants, CO2 and halides of Si, Ga, Ge and Sn), BEB on Hartree–Fock's levels is off by a mean of 1.54 Å² (20.6%), and it misses the limits that were set beforehand (20% in values, 50% in their differences, and 85% of those with the right sign). On those 13, BEB on G₀W₀'s levels is off by 22.7%, and misses the limits too. On 7 more (alcohols, oxides of nitrogen and C2H2), which are too few to judge, the two are off by 12.5% and 20.6%, or 16.1% and 19.5% with a rough value for SiMe4."], "members": [{"member": "Si(OH)2", "BEB on Hartree–Fock's levels": 6.37, "BEB on G₀W₀'s levels": 7.09}, {"member": "SiMe(OH)2", "BEB on Hartree–Fock's levels": 9.23, "BEB on G₀W₀'s levels": 10.3}, {"member": "SiMe2(OH)2", "BEB on Hartree–Fock's levels": 11.8, "BEB on G₀W₀'s levels": 13.2}], "agreement": {"BEB on G₀W₀'s levels against BEB on Hartree–Fock's levels": {"on_each_member's_sign": {"agree": 3, "disagree": 0}, "on_each_pair's_order": {"agree": 3, "disagree": 0}, "mean_difference": 1.06, "mean_absolute_difference_as_percent_of_the_mean_size": 11.6, "mean_absolute_difference_in_changes_between_members_as_percent_of_their_mean_size": 12.5}}}, {"quantity": "the mean static electronic polarisability, in Å³", "methods_and_checks": ["ωB97M-V without its VV10 term, in PySCF, with all electrons in x2c-TZVPPall and diffuse functions. The polarisability is the electronic part alone, from the dipole in small static fields. The check that follows covers only the members that are marked as within it. On 16 measured polarisabilities (of hydrides, halides, three metallocenes and OsO4), ωB97M-V is off by a mean of 0.31 Å³ (3.6%), which passes the limit of 6% that was set beforehand, as do its trends."], "members": [{"member": "Si(OH)2", "ωB97M-V": 5.88}, {"member": "SiMe(OH)2", "ωB97M-V": 8.01}, {"member": "SiMe2(OH)2", "ωB97M-V": 8.72}]}]}